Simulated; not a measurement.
{"series": "Core levels after a step on bare Pd(111): a precursor of Mo dissociates at its bond to Cl", "what_changes": "the rest of the precursor", "about": "These values are gathered from the members' own records, and the series may have further members that aren't given here. A pair of members is compared in the methods that have both. The methods disagree on it if two put it in opposite orders, each by more than any stated margin, and it's otherwise too close to tell if one is within that margin. Signs are counted likewise. A percentage is null where the mean size is within the margin. Agreement between methods doesn't show that they're right.", "quantities": [{"quantity": "Cl 2p3/2 binding energy from the Fermi level, in eV", "methods_and_checks": ["Plane-wave PAW DFT in VASP 6.6.1, as the difference of total energies with and without a core hole, corrected on a surface for the hole's periodic images. Each functional takes the same structure, which r²SCAN+rVV10 in our DFT code relaxed, mostly from a learned potential's proposal. Each element's binding energies are tied to one measured line, so the functionals' agreement on their size shows little, and it's their changes between members that test them. The runs have a frozen core, and on our test molecules r²SCAN's 2p shifts of Al, Si, P and S were on average 6 to 7% larger than all-electron PySCF's, by up to 0.6 eV, and some metals' were off by as large a share or more. A small shift whose initial- and final-state parts nearly cancel can be off by a larger one. A member with unlike atoms of an element gives the sort that its note names. Unless the quantity names an element, that atom can be of another element from one member to the next, as the one that binds comes first. Outside metals each face has its own zero, its vacuum level, so a change of binding energy between faces includes that of their potentials, and spectra wouldn't show it as it stands. Members can differ in their site and coverage, and their own records have the known errors."], "members": [{"member": "MoCl₅", "note": "2p3/2 of Cl, bonded to 3 Pd of the surface; its own record has a doubt; its sort is unchecked against measurements", "r²SCAN": 197.93, "RPBE": 198.04, "PBEsol": 198.1}, {"member": "MoO₂Cl₂", "note": "2p3/2 of Cl, bonded to 3 Pd of the surface; its sort is unchecked against measurements", "r²SCAN": 197.95, "RPBE": 198.05, "PBEsol": 198.1}], "agreement": {"margin": 0.1, "all methods": {"on_each_member's_sign": {"agree": 2, "disagree": 0}, "on_each_pair's_order": {"agree": 0, "disagree": 0, "too_close_to_tell": 1}}, "RPBE against r²SCAN": {"on_each_member's_sign": {"agree": 2, "disagree": 0}, "on_each_pair's_order": {"agree": 0, "disagree": 0, "too_close_to_tell": 1}, "mean_difference": 0.105, "mean_absolute_difference_as_percent_of_the_mean_size": 0.1, "mean_absolute_difference_in_changes_between_members_as_percent_of_their_mean_size": null}, "PBEsol against r²SCAN": {"on_each_member's_sign": {"agree": 2, "disagree": 0}, "on_each_pair's_order": {"agree": 0, "disagree": 0, "too_close_to_tell": 1}, "mean_difference": 0.16, "mean_absolute_difference_as_percent_of_the_mean_size": 0.1, "mean_absolute_difference_in_changes_between_members_as_percent_of_their_mean_size": null}}}, {"quantity": "shift from the substrate's own line, of a surface atom that the species has changed, in eV", "methods_and_checks": ["Plane-wave PAW DFT in VASP 6.6.1, as the difference of total energies with and without a core hole, corrected on a surface for the hole's periodic images. Each functional takes the same structure, which r²SCAN+rVV10 in our DFT code relaxed, mostly from a learned potential's proposal. Each element's binding energies are tied to one measured line, so the functionals' agreement on their size shows little, and it's their changes between members that test them. The runs have a frozen core, and on our test molecules r²SCAN's 2p shifts of Al, Si, P and S were on average 6 to 7% larger than all-electron PySCF's, by up to 0.6 eV, and some metals' were off by as large a share or more. A small shift whose initial- and final-state parts nearly cancel can be off by a larger one. A member with unlike atoms of an element gives the sort that its note names. Unless the quantity names an element, that atom can be of another element from one member to the next, as the one that binds comes first. Outside metals each face has its own zero, its vacuum level, so a change of binding energy between faces includes that of their potentials, and spectra wouldn't show it as it stands. Members can differ in their site and coverage, and their own records have the known errors."], "members": [{"member": "MoCl₅", "note": "3d5/2 of surface Pd bonded to 9 Pd, and to Cl of the species; its own record has a doubt; its sort is unchecked against measurements", "r²SCAN": -0.14, "RPBE": -0.15, "PBEsol": -0.15}, {"member": "MoO₂Cl₂", "note": "3d5/2 of surface Pd bonded to 9 Pd, and to O of the species; its sort is unchecked against measurements", "r²SCAN": -0.03, "RPBE": -0.05, "PBEsol": -0.05}], "agreement": {"margin": 0.1, "all methods": {"on_each_member's_sign": {"agree": 1, "disagree": 0, "too_close_to_tell": 1}, "on_each_pair's_order": {"agree": 0, "disagree": 0, "too_close_to_tell": 1}}, "RPBE against r²SCAN": {"on_each_member's_sign": {"agree": 1, "disagree": 0, "too_close_to_tell": 1}, "on_each_pair's_order": {"agree": 0, "disagree": 0, "too_close_to_tell": 1}, "mean_difference": -0.015, "mean_absolute_difference_as_percent_of_the_mean_size": null, "mean_absolute_difference_in_changes_between_members_as_percent_of_their_mean_size": 9.1}, "PBEsol against r²SCAN": {"on_each_member's_sign": {"agree": 1, "disagree": 0, "too_close_to_tell": 1}, "on_each_pair's_order": {"agree": 0, "disagree": 0, "too_close_to_tell": 1}, "mean_difference": -0.015, "mean_absolute_difference_as_percent_of_the_mean_size": null, "mean_absolute_difference_in_changes_between_members_as_percent_of_their_mean_size": 9.1}}}]}